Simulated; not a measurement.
{"formula": "Ho3Os", "space_group": "Pnma", "property": "orbital make-up of the electronic states", "method": {"name": "r²SCAN, with Löwdin's projections of the states", "program": "our DFT code", "known_error": "In our tests on 61 crystals, our DFT code and VASP agreed within 0.05 eV on a centre and 1 point on a share nine times in ten, but another choice of orbitals often changes a share by 10 to 60% of itself, and typically moves a centre by 0.1 eV, or by 0.3 for an early metal's d and 0.7 for a metal's p."}, "notes": ["Our DFT code projects the states on free atoms' orbitals, made orthogonal by Löwdin's method, and our own script averages over energy, so counts and shares are approximate.", "A shell's centre is the mean energy of the middle 80% of its filled states, over all its element's atoms, and its marks are the means around their 10% and 90% points. Its count includes its share of the bonds, so a formally empty shell has one too.", "Energies are from the Fermi level, and states are counted down to −12 eV, or −17 for Ho 5d. A shell may have gaps between its marks, so its centre is a mean and needn't be a level. Weight in a distant band can pull a mark far out, and the centre too.", "Densities of states are of both spins, and are converged to about 5%, except beside narrow peaks and in dips. Those at the Fermi level are averaged over about 0.1 eV, so beside a steep edge they take in its tail.", "The rest of the states lies in shells that aren't named, such as most elements' outer s, or in no orbital, as between the atoms. Most metals' empty p shells aren't projected on, so their neighbours' counts and shares take in part of that weight.", "The d shell of Ho is wide enough to take in part of the neighbours' states, so its weight in the filled states and at the Fermi level can be too high.", "These states are calculated without spin–orbit coupling, which would split Os 5d.", "The remaining notes are on the crystal's structure and ground state.", "Ho is calculated as trivalent, with its 4f electrons held in the core, so their moment and levels are left out. Its PAW file is pslibrary's, regenerated with an added f projector that was set by agreement with VASP.", "The ground state's values with spin–orbit coupling are our DFT code's without it, plus the changes that VASP finds in r²SCAN, since our DFT code can't add it with our PAW files that hold 4f electrons in the core."], "values": {"filled_shells": {"Ho 5d": {"electrons_per_atom": 2.0, "centre_eV": -1.85, "lower_mark_eV": -3.3, "upper_mark_eV": -0.3}, "Os 5d": {"electrons_per_atom": 7.2, "centre_eV": -2.19, "lower_mark_eV": -3.0, "upper_mark_eV": -1.3}}, "states_at_the_fermi_level_per_eV_per_atom": null, "mean_states_per_eV_per_atom_in_ranges_from_the_fermi_level": {"−1.5 to 0 eV": 0.61, "−0.3 to 0 eV": 0.69, "0 to 0.3 eV": 0.74, "0 to 1.5 eV": 1.02}, "shares_at_the_fermi_level_percent": null, "states_at_the_fermi_level_per_eV_per_atom_of_its_element": null}, "structure": {"cell": {"a": 7.325, "b": 8.96, "c": 6.284}, "sites": [["Ho", "4c", 0.0417, 0.25, 0.128], ["Ho", "8d", 0.174, 0.0633, 0.6689], ["Os", "4c", 0.384, 0.25, 0.9642]], "relaxed_in": "r²SCAN", "starting_structure": "a calculated one from the Materials Project"}, "ground_state": {"method": "r²SCAN", "program": "our DFT code", "energy_above_hull_meV_per_atom": 0, "magnetic_order_without_4f_moments": null}, "notes_on_the_results": {"notes": ["Within 1.5 eV of the Fermi level the density of states, per eV and atom and averaged over about 0.1 eV, is highest (1.34) at +1.30 eV. Within 1.5 eV of the Fermi level it is lowest (0.44) at −0.90 eV.", "The remaining notes are on the crystal's structure and ground state.", "In r²SCAN the crystal came out without moments, but a metal with much Ho can have a lower state with weak 5d moments, as the element has. Its formation energy, and any height above the hull, would then be slightly too high."]}, "run_times": {"this_property": ["Our DFT code, r²SCAN single point with density of states (16 atoms, 120 k-points, 792-point k-mesh for the density of states): 71 s on 16 vCPUs (AMD EPYC)."]}}